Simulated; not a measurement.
{"formula": "Cu6IrO8Cl", "space_group": "Fm-3m", "property": "refractive index and optical absorption", "method": {"name": "r²SCAN by independent particles, moved to HSE06's gap, without excitons, local fields, phonons or spin–orbit coupling", "program": "dft", "known_error": "We have no test on magnets, and in our tests on 54 other crystals with direct gaps over 1.2 eV, it missed the refractive index measured below the gap by 3% on average."}, "notes": ["The onsets share the error of HSE06's gap. In our tests on nine magnetic oxides of copper, HSE06's gap was always wider than the measured one, by 1.4 eV on average.", "The remaining notes are on the crystal's structure and ground state.", "r²SCAN can choose the wrong magnetic order, or give one to a crystal that really has none."], "caution": "Some of these results are doubtful; see the notes after them.", "structure": {"cell": {"a": 9.045}, "sites": [["Cu", "24d", 0, 0.25, 0.25], ["Ir", "4a", 0, 0, 0], ["O", "32f", 0.1352, 0.1352, 0.1352], ["Cl", "4b", 0.5, 0.5, 0.5]], "relaxed_in": "r²SCAN", "starting_structure": "a calculated one, made by putting other elements into a structure from the Materials Project or the Crystallography Open Database and relaxing it with the learned potential PET-OMat"}, "values": {"refractive_index_at_long_wavelengths": 2.6, "electronic_permittivity": 6.74, "refractive_index_at_589_nm": 2.89, "abbe_number": null, "onset_of_direct_absorption_at_1_per_μm_eV": 2.49, "onset_above_band_gap_eV": 0.02, "onset_of_direct_absorption_at_10_per_μm_eV": 2.9, "direct_absorption_at_589_nm_per_μm": 0, "efficiency_of_an_ideal_solar_cell_0.5_μm_thick_by_direct_absorption_percent": 12.6}, "ground_state": {"method": "r²SCAN", "program": "dft", "energy_above_hull_meV_per_atom": 0, "magnetic_order": "antiferromagnetic"}, "notes_on_the_results": {"notes": ["Every transition is moved up by 2.02 eV, which makes the least direct gap 2.46 eV, as in HSE06. That is also its band gap.", "The transition across r²SCAN's least direct gap is weak: its Kane energy 2|p|²/m is 0.02 eV, as a mean over polarisations. That is summed over the 2 transitions within about 0.03 eV of the lowest. No transition at that point up to 3.0 eV higher has a mean Kane energy of 1 eV.", "Up to 9 eV, the mean ε₂, smoothed by 0.1 eV, has peaks of 8.6 at 3.7 eV, 5.9 at 6.0 eV and 5.3 at 8.3 eV.", "The mean index rises by 0.4720 from 656 to 486 nm, for an Abbe number of 4.0, which doesn't count, since the crystal absorbs at or near those wavelengths.", "Sunlight (AM1.5G) offers 6.6 mA/cm² above the band gap of 2.46 eV, of which a film 500 nm thick on a mirror, with no reflection at its front, absorbs 6.3. With only the radiative loss of a perfect absorber with that gap, a film's efficiency would be 12.6%. That is as uncertain as the absorption near the edge.", "The shift exceeds the gap that it corrects, so the strength of the absorption near the edge is uncertain. Where that absorption is strong, the index is uncertain too, even at long wavelengths. In a magnet one shift for all transitions is crude, and those within an ion's own shell, which colour many such crystals, are missing. Its magnetic order, with its orbitals, has less symmetry than the given structure, and so adds to any difference between polarisations. Domains, or warmth, would average that part out. If p, d or f levels of Ir form a band edge, spin–orbit coupling mixes them, which can brighten a weak or forbidden transition, though not one that parity forbids.", "The order of its spins splits polarisations that the given structure makes alike, so the spread of the onsets is unsure, and the birefringence may owe something to that order.", "The remaining notes are on the crystal's structure and ground state.", "In its magnetic order, a distortion shifts atoms by up to 0.04 Å, which is averaged out in the structure that is given.", "The ground state's band edges weren't searched for again with spin–orbit coupling, so its gap with that may be too wide.", "Without a U, the gap in r²SCAN of a compound with moments on an open d shell can be several times too narrow."]}, "run_times": {"this_property": ["HSE06 single point with band energies (32 atoms, 32 k-points, bands at 3 k-points, spin-polarised): 2.7 min on 32 vCPUs (Intel Xeon).", "r²SCAN single point with independent-particle optics (32 atoms, 96 k-points, 48-point k-mesh for the optics, 281 bands, k·p interpolation between the k-points, spin-polarised): 91 s on 16 vCPUs (Intel Xeon).", "r²SCAN single point with independent-particle optics (32 atoms, 96 k-points, 1 k-point for the optics, 47 empty bands, spin-polarised): 96 s on 16 vCPUs (Intel Xeon).", "Together these used 2.3 vCPU-hours."]}}